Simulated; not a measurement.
{"material": "amorphous Ge₁₆S₈₄", "family": "infrared chalcogenide glasses", "design": {"base": "S", "second": "Ge", "second_percent": 16, "third": null, "third_percent": 0, "fourth": null, "fourth_percent": 0}, "nominal_atomic_percent": {"Ge": 16.0, "S": 84.0}, "method": "One cell of this glass, which learned potentials quenched from the melt and DFT then relaxed. One cell's values scatter about the glass's. The melts were cooled under a load, which was chosen to bring six trial glasses near their measured densities. So fast a quench leaves more disorder than a real glass has, and the composition may really crystallise or unmix. VASP then calculated the cells in r²SCAN+rVV10 at one k-point, without spin. A cell counts as relaxed if no force is over 0.15 eV/Å. A learned potential proposes how the ions follow a strain or a field, and directions in which it slides are pinned. That can leave one cell's modulus a fifth too high. The moduli are Voigt's averages, an upper bound. Neighbours are counted within 0.4 Å of the sum of their covalent radii but not across four-membered rings, and their means are over the atoms. The mean bond length averages each kind of bond's median. The formation energy is from the elements' crystals and molecules, whose runs had their own cutoff and k-meshes, with no correction. The electrons' responses are plain r²SCAN's. The spectrum is of independent electrons on a finer mesh, with the empty bands raised by HSE06's shift. Tauc's line is fitted where α is 100,000 to 400,000 per cm. The index is at 1550 nm, from that spectrum alone. The index leaves out the defects' absorption, below the Tauc gap or under 0.25 eV in r²SCAN. A nearly gapless cell's index can be a fifth from the others'.", "check_against_measurements": {"summary": "Against measurements on chalcogenide films and glasses, this method's mean error, and its root-mean-square error in a change, were: density 3% low and 4% (32 cases, and 1 with no value); Young's modulus 14% low and 20% (32 cases); index 7% high and 11% (18 cases); dielectric constant κ 4% high and 24% (8 cases, and 2 with no value); Tauc gap 22% low and 29% (27 cases). Over amorphous materials of all sorts, they were 1% high and 2% for 50 bond lengths, and 1% high and 13% for 53 coordination numbers. Between like materials the Tauc gap did no better than predicting no change. There were too few cases to judge dielectric constant κ. No formation energy or thermal conductivity was compared.", "properties": {"density": {"bar": "met", "least_change_taken_as_resolved": "10%"}, "Young's modulus": {"bar": "missed, with an error in a change of 20%, against a bar of 13% and 44% for predicting no change", "least_change_taken_as_resolved": "22%"}, "refractive index": {"bar": "missed, with an error in a change of 11%, against a bar of 3.5% and 22% for predicting no change", "least_change_taken_as_resolved": "13%"}, "mean bond length": {"bar": "missed, with an error in a change of 2.7% among films, against a bar of 2% and 22% for predicting no change", "least_change_taken_as_resolved": "4%"}, "mean coordination number": {"bar": "missed, with an error in a change of 13% (15% among films), against a bar of 10% and 69% for predicting no change", "least_change_taken_as_resolved": "17%"}}, "failed": {"Tauc gap, between like materials": "an error in a change of 29%, against a bar of 9% and 24% for predicting no change"}}, "atoms_in_the_cell": {"Ge": 16, "S": 84}, "density_g_per_cm3": 2.307, "youngs_modulus_gpa": 9.865, "mean_coordination": 2.32, "mean_bond_length_angstrom": 2.159, "formation_energy_ev_per_atom": -0.097, "bulk_modulus_gpa": 7.748, "shear_modulus_gpa": 3.83, "failures": [], "structure_from_the_learned_potential": {"cubic_cell_side_angstrom": 13.97, "positions_angstrom": {"Ge": [[12.647, 8.166, 4.941], [2.948, 1.919, 13.601], [11.729, 4.995, 8.698], [4.356, 6.194, 6.708], [10.536, 0.816, 2.538], [6.501, 7.017, 11.807], [4.119, 0.705, 5.347], [10.055, 12.385, 13.838], [12.374, 10.743, 7.033], [5.7, 8.368, 8.812], [3.999, 2.911, 2.622], [1.659, 7.032, 4.324], [12.444, 0.506, 13.738], [5.606, 1.96, 11.256], [13.395, 6.237, 11.252], [4.822, 0.066, 8.651]], "S": [[5.49, 5.543, 13.15], [12.633, 1.252, 1.864], [1.736, 0.067, 13.269], [2.722, 10.572, 13.764], [13.684, 7.003, 0.249], [2.75, 2.111, 4.288], [1.614, 6.158, 11.78], [7.438, 9.092, 7.574], [13.143, 3.44, 7.874], [10.354, 4.189, 2.51], [3.083, 0.381, 7.298], [8.846, 10.732, 10.261], [9.479, 7.475, 10.371], [12.483, 7.699, 12.683], [10.62, 0.156, 4.693], [1.314, 11.364, 8.542], [12.179, 11.233, 3.841], [7.378, 11.757, 5.184], [11.188, 1.861, 5.643], [4.931, 8.611, 12.055], [3.143, 5.534, 4.957], [6.911, 4.154, 13.607], [9.267, 10.332, 13.53], [6.087, 9.811, 2.615], [4.377, 12.739, 4.216], [3.731, 4.568, 8.175], [5.845, 3.512, 5.266], [9.308, 2.822, 5.73], [13.712, 10.073, 8.709], [9.175, 7.192, 2.801], [2.826, 8.217, 2.818], [1.55, 7.435, 13.425], [7.84, 10.696, 12.137], [3.617, 2.873, 11.697], [10.311, 9.356, 10.471], [10.522, 1.415, 12.981], [0.161, 1.081, 12.391], [6.2, 1.55, 5.64], [5.91, 7.798, 2.24], [7.578, 12.861, 6.895], [4.133, 11.827, 0.583], [9.434, 13.804, 12.225], [12.572, 9.364, 3.037], [1.216, 10.582, 1.239], [9.176, 2.554, 2.068], [3.868, 8.201, 7.551], [12.125, 0.651, 9.387], [12.262, 12.267, 13.678], [0.082, 0.446, 8.595], [7.392, 3.167, 11.874], [2.202, 10.153, 2.961], [9.149, 5.356, 3.731], [0.947, 12.972, 9.763], [9.349, 13.02, 1.877], [2.866, 4.529, 1.567], [5.909, 10.813, 0.812], [13.555, 11.618, 5.292], [4.556, 1.413, 1.06], [9.089, 3.646, 7.548], [7.703, 7.242, 1.375], [1.843, 5.313, 8.396], [0.711, 8.231, 5.892], [8.733, 7.053, 12.226], [11.356, 12.763, 9.518], [3.987, 13.343, 10.633], [10.735, 12.137, 7.664], [11.189, 8.942, 6.4], [6.265, 6.4, 9.685], [9.953, 5.537, 7.459], [6.812, 8.306, 5.774], [12.889, 6.832, 9.177], [6.361, 12.842, 3.765], [12.747, 4.114, 11.576], [5.953, 1.95, 9.052], [12.375, 6.001, 4.502], [1.493, 3.346, 0.582], [10.928, 4.167, 10.613], [0.071, 5.783, 3.3], [5.964, 3.777, 3.243], [5.643, 13.755, 11.792], [6.578, 6.311, 6.064], [6.132, 12.261, 8.223], [0.605, 4.525, 6.91], [5.279, 9.836, 10.449]]}}, "structure_relaxed_by_dft": {"cubic_cell_side_angstrom": 14.052, "positions_angstrom": {"Ge": [[12.746, 8.175, 4.948], [2.952, 1.907, 13.698], [11.855, 4.996, 8.797], [4.409, 6.201, 6.752], [10.628, 0.82, 2.509], [6.53, 7.074, 11.867], [4.275, 0.75, 5.365], [10.142, 12.452, 13.879], [12.418, 10.718, 7.125], [5.697, 8.444, 8.857], [4.119, 2.926, 2.599], [1.751, 7.116, 4.395], [12.524, 0.513, 13.757], [5.568, 2.004, 11.345], [13.312, 6.305, 11.455], [4.822, 0.097, 8.713]], "S": [[5.475, 5.623, 13.22], [12.719, 1.255, 1.81], [1.744, 0.055, 13.313], [2.791, 10.486, 13.958], [13.352, 7.194, 0.377], [2.9, 2.149, 4.305], [1.382, 6.141, 12.215], [7.444, 9.137, 7.594], [13.315, 3.454, 8.036], [10.445, 4.209, 2.425], [3.146, 0.446, 7.277], [8.821, 10.706, 10.254], [9.503, 7.456, 10.403], [12.335, 7.852, 12.75], [10.721, 0.194, 4.678], [1.256, 11.303, 8.605], [12.239, 11.293, 4.021], [7.387, 11.796, 5.277], [11.322, 1.917, 5.57], [4.983, 8.69, 12.126], [3.158, 5.531, 5.02], [6.869, 4.208, 13.701], [9.332, 10.397, 13.539], [6.209, 9.921, 2.605], [4.476, 12.868, 4.212], [3.761, 4.58, 8.24], [5.986, 3.549, 5.254], [9.491, 2.954, 5.639], [13.663, 10.118, 8.903], [9.33, 7.229, 2.721], [3.089, 8.39, 3.14], [1.221, 7.477, 13.81], [7.883, 10.769, 12.184], [3.598, 2.952, 11.821], [10.293, 9.355, 10.468], [10.581, 1.398, 13.008], [0.183, 1.084, 12.423], [6.359, 1.583, 5.655], [6.07, 7.889, 2.259], [7.601, 12.926, 6.968], [4.209, 11.838, 0.544], [9.507, 13.859, 12.259], [12.724, 9.492, 3.114], [1.327, 10.564, 1.384], [9.259, 2.566, 2.049], [3.867, 8.203, 7.597], [12.145, 0.528, 9.244], [12.364, 12.348, 13.724], [13.988, 0.198, 8.388], [7.361, 3.211, 11.981], [2.312, 10.275, 3.13], [9.304, 5.436, 3.687], [0.97, 13.019, 9.672], [9.44, 13.096, 1.843], [2.945, 4.52, 1.543], [5.989, 10.865, 0.78], [13.643, 11.656, 5.466], [4.613, 1.387, 1.034], [9.226, 3.732, 7.474], [7.807, 7.322, 1.339], [1.901, 5.387, 8.48], [0.708, 8.252, 5.962], [8.762, 7.078, 12.278], [11.203, 12.789, 9.458], [3.919, 13.481, 10.674], [10.687, 12.073, 7.61], [11.271, 8.888, 6.433], [6.306, 6.483, 9.732], [10.15, 5.592, 7.466], [6.782, 8.37, 5.801], [12.994, 6.848, 9.309], [6.474, 12.907, 3.807], [12.648, 4.181, 11.774], [5.962, 1.976, 9.129], [12.576, 6.025, 4.349], [1.526, 3.298, 0.689], [10.92, 4.157, 10.654], [0.198, 6.031, 3.147], [6.108, 3.767, 3.222], [5.544, 13.878, 11.889], [6.614, 6.356, 6.083], [6.119, 12.363, 8.277], [0.616, 4.613, 7.039], [5.288, 9.914, 10.509]]}}, "run_times": ["melt and quench on a learned NEP in LAMMPS, and an anneal on PET-MAD-S 1.6, 6 runs (100 atoms): 1,136 to 1,209 s each on 4 vCPUs (AMD EPYC).", "r²SCAN+rVV10 relaxation in VASP, 6 runs (100 atoms): 272 to 668 s each on 16 vCPUs (AMD EPYC, Intel Xeon).", "r²SCAN response to a field in VASP, 4 runs (100 atoms): 689 to 2,400 s each on 16 vCPUs (AMD EPYC, Intel Xeon).", "r²SCAN+rVV10 force constants in VASP, 4 runs (100 atoms): 514 to 1,716 s each on 16 vCPUs (AMD EPYC, Intel Xeon).", "r²SCAN+rVV10 elastic constants in VASP, 5 runs (100 atoms): 724 to 1,658 s each on 16 vCPUs (AMD EPYC, Intel Xeon).", "HSE06 levels in VASP, 4 runs (100 atoms): 144 to 184 s each on 16 vCPUs (AMD EPYC, Intel Xeon).", "r²SCAN optical spectrum in VASP, 4 runs (100 atoms): 358 to 495 s each on 16 vCPUs (AMD EPYC, Intel Xeon).", "r²SCAN+rVV10 elastic constants in VASP, with no result: 809 s on 16 vCPUs (Intel Xeon)."]}